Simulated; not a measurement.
{"formula": "Ni3AsSe", "space_group": "Pmc2_1", "property": "optical response and colour of a metal", "method": {"name": "r²SCAN", "program": "dft", "known_error": "In our tests on 21 metals, its reflectance near 633 nm missed the measured one by 4 percentage points in the median, but by 19 to 28 in copper, TiN and AuAl₂, and in an earlier test by 38 in VN."}, "notes": ["The spectrum is that of independent particles, without local fields or spin–orbit coupling. The free electrons' damping isn't calculated, but taken as 0.1 eV. The transitions between bands are smeared by 0.1 eV, and their lifetimes, which would smooth peaks and dips, are left out.", "A reflectance is a flat surface's at normal incidence, and the colour is that of its mirror reflection in daylight. They and ε are means over polarisations. The film is free-standing and has that mean ε, and the sunlight is AM1.5G. The sphere is far smaller than the wavelength, and a value for a range is a mean over photon energy.", "The lowest plasmon is taken as the first energy at which ε₁ rises through zero with an ε₂ under 2, or under 5 if that zero is sharp. The strongest peak of energy loss can lie far higher. Over 8 eV ε₁ often grazes zero, so the plasmon can be many eV wide, and another zero could have counted. Its energy hasn't been tested against measurement."], "structure": {"cell": {"a": 3.701, "b": 6.693, "c": 5.958}, "sites": [["Ni", "2a", 0, 0.0796, 0], ["Ni", "2a", 0, 0.3014, 0.3839], ["Ni", "2b", 0.5, 0.185, 0.6481], ["As", "2b", 0.5, 0.1402, 0.2544], ["Se", "2a", 0, 0.3657, 0.7683]], "relaxed_in": "r²SCAN", "starting_structure": "a calculated one from the Alexandria database"}, "values": {"unscreened_plasma_energy_of_free_electrons_eV": 3.34, "least_unscreened_plasma_energy_over_polarisations_eV": 2.35, "polarisation_of_plasmon_and_onset": "along a", "lowest_plasmon_eV": 19.73, "interband_onset_eV": null, "reflectance_percent": {"450 nm": 47, "550 nm": 57, "633 nm": 57, "650 nm": 58}, "permittivity_at_633_nm": {"ε1": -4.3, "ε2": 19}, "interband_ε2": {"0.5 eV": 57, "0.75 eV": 52, "1 eV": 36, "1.25 eV": 27, "1.5 eV": 24, "2 eV": 19, "3 eV": 11, "5 eV": 5.5}, "plasmonic_quality_−ε1/ε2_at_633_nm": 0.22, "colour_CIELAB": {"L*": 80, "a*": -1, "b*": 8, "C*": 8}, "sunlight_absorbed_by_an_opaque_piece_percent": 41, "daylight_through_a_10_nm_film_percent": 28, "width_of_hyperbolic_range_eV": 0.0, "absorption_of_a_small_sphere_in_water_um2_per_um3": {"400 to 700 nm": 20, "700 to 1350 nm": 5.4}, "mean_interband_ε2_from_800_to_2500_nm": 38}, "ground_state": {"method": "r²SCAN", "program": "dft", "energy_above_hull_meV_per_atom": 49, "magnetic_order": "none"}, "notes_on_the_results": {"notes": ["The free electrons' plasma energy is 3.34 eV (4.4 along a, 2.4 along b and 2.9 along c). The plasmon is given for light polarised along a, where the crystal conducts best. That polarisation's ε₁ first rises through zero at 2.86 eV, but with an ε₂ of 10 that is too damped to count as a plasmon. The lowest zero that is sharp, or has little loss, is the plasmon at 19.73 eV.", "For light polarised along a, the ε₂ of the transitions between bands is already over 1 at 0.3 eV, the lowest energy that is looked at, so no onset is given. A clear window, in which it stays under 1 just above the plasmon, is looked for only where the plasmon lies under 5 eV.", "At 633 nm, by axis, ε is −4.5 + 19i along a, −0.63 + 16i along b and −7.7 + 22i along c. Depending on the polarisation, it reflects 58% along a, 51% along b and 63% along c, a contrast of 12 points.", "The absorption of a small sphere of it in water has no strong, clear peak between 0.5 and 5 eV, but rises to 61 μm² per μm³ by 5 eV. The sphere's plasmon needs ε₁ near −3.5 and a small ε₂.", "From 5.91 eV to 6.89 eV, ε₁ is negative for one polarisation and positive for another, and that is the widest of several such stretches. But to count as hyperbolic it has to be larger in size than ε₂ in both, and no such range is 0.05 eV wide. Within that stretch it comes nearest at 6.68 eV, where ε is −0.45 + 4.5i along a, 0.76 + 4.9i along b and 0.44 + 4.0i along c."]}, "run_times": {"this_property": ["r²SCAN single point with independent-particle optics (10 atoms, 400 k-points, 200-point k-mesh for the optics, 163 bands, k·p interpolation between the k-points): 2.5 min on 4 vCPUs (AMD EPYC)."]}}